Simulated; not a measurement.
{"formula": "C5H5BrCuN3O2", "space_group": "P2_1/c", "property": "band gap under pressure", "method": {"name": "r²SCAN+rVV10, from cells of slightly less and more volume with the shape and atoms relaxed, at 0 K", "program": "dft", "known_error": "In our tests of r²SCAN on nine mostly stiff crystals without moments, the gap's dE/d ln V was on average 1.0 eV from the measured one and its dE/dP 7 meV per GPa, though a soft crystal's error per GPa can be many times that."}, "notes": ["Its molecules, chains or layers are only weakly bound to one another, so the modulus, and any slope per GPa, is rough.", "The remaining notes are on the crystal's structure and ground state.", "r²SCAN+rVV10 puts Cu's and Ag's filled d levels too high, so such a compound's gap is typically 0.6 to 1.1 eV too narrow, and can close."], "caution": "Some of these results are doubtful; see the notes after them.", "values": {"gap_slope_with_pressure_meV_per_GPa": -11.7, "gap_slope_with_log_volume_eV": 0.2, "least_direct_gap_slope_with_log_volume_eV": 0.85, "hydrostatic_bulk_modulus_GPa": 16.8}, "structure": {"cell": {"a": 3.675, "b": 7.233, "c": 28.167, "beta": 90.68}, "sites": [["Cu", "4e", 0.2486, 0.0785, 0.474], ["C", "4e", 0.0326, 0.0366, 0.6176], ["C", "4e", 0.0659, 0.6328, 0.1916], ["C", "4e", 0.1033, 0.2232, 0.8307], ["C", "4e", 0.1352, 0.0274, 0.6651], ["C", "4e", 0.1986, 0.2391, 0.8795], ["O", "4e", 0.3585, 0.1761, 0.1628], ["O", "4e", 0.4305, 0.1651, 0.7276], ["N", "4e", 0.1315, 0.1033, 0.4047], ["N", "4e", 0.3179, 0.1805, 0.6864], ["N", "4e", 0.3585, 0.1002, 0.9025], ["H", "4e", 0.0848, 0.1595, 0.5967], ["H", "4e", 0.1482, 0.6408, 0.2286], ["H", "4e", 0.1679, 0.0968, 0.8121], ["H", "4e", 0.4206, 0.5178, 0.3852], ["H", "4e", 0.4267, 0.113, 0.9373], ["Br", "4e", 0.2674, 0.7401, 0.4875]], "relaxed_in": "r²SCAN+rVV10", "starting_structure": "a measured one from the Crystallography Open Database"}, "ground_state": {"method": "r²SCAN+rVV10", "program": "dft", "energy_above_hull_meV_per_atom": 346, "band_gap_eV": 0.69, "magnetic_order": "none"}, "notes_on_the_results": {"notes": ["With 2% less and more volume (steps of 0.02 in ln V), and the shape and atoms relaxed, the pressure changes by +0.36 and −0.31 GPa, which is a bulk modulus of 16.8 GPa. Each 1% of volume changes a by 0.46%, b by 0.34% and c by 0.20%, and the angles too.", "The r²SCAN+rVV10 gap changes by −5 meV when squeezed and by +3 meV when stretched, so dE/d ln V is 0.20 eV and dE/dP is −11.7 meV per GPa.", "The least direct gap changes by −18 meV when squeezed and by +16 meV when stretched, so its dE/d ln V is 0.85 eV and its dE/dP is −50.9 meV per GPa.", "A slope of under 1 eV in the volume is within the method's error, so even its sign is unsure."]}, "run_times": {"this_property": ["r²SCAN+rVV10 relaxation in a fixed cell, 9 runs (68 atoms, 56 k-points): from 34 s (4 steps) to 97 s (7 steps) on 16 vCPUs, summing to 8.4 min.", "r²SCAN+rVV10 single point with band energies, 3 runs (68 atoms, 36 k-points, bands at 29 k-points): 21 to 28 s each on 16 vCPUs (AMD EPYC), summing to 75 s.", "Together these used 2.6 vCPU-hours."]}}